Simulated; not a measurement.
{"formula": "Ca2ScRuO6", "space_group": "P2_1/c", "property": "dielectric response", "method": {"name": "r²SCAN finite displacements for the vibrations and the Born charges, by forces and Berry phases, and HSE06 perturbation theory for the electronic permittivity, at 0 K, in its magnetic order", "program": "dft", "known_error": "In our tests of this method on magnetic insulators in which HSE06 gave a value, most of them with a U, the electronic permittivity was typically 5% from the measured one (12 crystals, whose mean errors reached 10%), and the static one typically 7% (15, many measured at room temperature, whose mean errors reached 21%), but no tested crystal had a moment on a 4d or 5d metal."}, "notes": ["Perturbation theory here doesn't take r²SCAN with spin, so the electronic permittivity is HSE06's, on the same structure.", "The indices and the reflectance, at normal incidence, hold well below the gap and above the vibrations, and the polarisability is by Clausius and Mossotti's relation. A single permittivity is a mean over directions, and the single index and the reflectance follow from the mean electronic permittivity. The principal indices are listed lowest first, and the birefringence is their spread.", "Tensors have x along a and y in the plane of a and b, and a Born tensor is that of the atom at its site's listed position, with a row for each direction of the field. An element's sites are numbered in the structure's order.", "The listed frequencies are harmonic, at Γ and transverse, with each degenerate set given once. Stability away from Γ wasn't calculated.", "The remaining notes are on the crystal's structure and ground state.", "r²SCAN can choose the wrong magnetic order, or give one to a crystal that really has none."], "caution": "Some of these results are doubtful; see the notes after them.", "values": {"static_permittivity": 25.2, "electronic_permittivity": 5.18, "ionic_permittivity": 20.0, "refractive_index": 2.28, "principal_refractive_indices": [2.254, 2.287, 2.288], "birefringence": 0.034, "reflectance_below_the_gap": 0.152, "electronic_polarisability_Å3_per_formula_unit": 16.4, "static_permittivity_tensor": [[24.5, 0, -0.1], [0, 24.7, 0], [-0.1, 0, 26.3]], "electronic_permittivity_tensor": [[5.12, 0, -0.06], [0, 5.23, 0], [-0.06, 0, 5.2]], "born_charges_e": [{"site": "Ca", "mean": 2.42, "tensor": [[2.46, -0.13, -0.15], [-0.23, 2.43, 0.11], [0.08, 0.24, 2.38]]}, {"site": "Sc", "mean": 5.37, "tensor": [[5.25, -0.71, 1.01], [0.65, 5.52, 0.04], [-0.9, 0.31, 5.34]]}, {"site": "Ru", "mean": 6.28, "tensor": [[6.27, -0.42, -0.54], [0.17, 6.36, -0.08], [0.29, -0.1, 6.22]]}, {"site": "O1", "mean": -2.74, "tensor": [[-1.9, 0.01, -0.42], [-0.16, -1.64, 0.16], [-0.33, 0.13, -4.68]]}, {"site": "O2", "mean": -2.75, "tensor": [[-3.43, 1.49, 0.18], [1.43, -3.08, -0.12], [0.29, -0.09, -1.74]]}, {"site": "O3", "mean": -2.76, "tensor": [[-2.89, -1.43, 0.17], [-1.52, -3.65, 0.34], [0.26, 0.37, -1.75]]}], "infrared_active_frequencies_cm-1": [116, 137, 157, 166, 172, 179, 179, 209, 227, 247, 262, 272, 283, 292, 299, 300, 313, 318, 321, 352, 380, 388, 394, 403, 432, 437, 457, 524, 530, 544, 548, 551, 571], "permittivity_that_each_adds": [0.01, 0.88, 0.26, 0.34, 0.01, 1.54, 0.12, 1.08, 0.8, 1.08, 0.1, 3.38, 2.68, 1.08, 0.25, 0.28, 0.17, 1.08, 0.11, 0.53, 0.18, 0.34, 0.23, 0.82, 0.05, 0.05, 0.01, 0.17, 0.91, 0.79, 0.0, 0.67, 0.0], "other_optical_frequencies_cm-1": [156, 172, 177, 187, 193, 213, 221, 241, 254, 272, 309, 318, 359, 376, 426, 431, 434, 459, 561, 563, 572, 706, 733, 764], "highest_polar_longitudinal_frequency_cm-1": 770}, "structure": {"cell": {"a": 5.436, "b": 5.6, "c": 9.466, "beta": 124.83}, "sites": [["Ca", "4e", 0.2629, 0.0534, 0.7497], ["Sc", "2a", 0, 0, 0], ["Ru", "2d", 0.5, 0, 0.5], ["O", "4e", 0.1656, 0.0298, 0.2589], ["O", "4e", 0.2586, 0.6962, 0.0476], ["O", "4e", 0.358, 0.2127, 0.0504]], "relaxed_in": "r²SCAN", "starting_structure": "a calculated one from the Alexandria database"}, "ground_state": {"method": "r²SCAN", "program": "dft", "energy_above_hull_meV_per_atom": 0, "magnetic_order": "antiferromagnetic"}, "notes_on_the_results": {"notes": ["Of the 20.0 that the ions add to the mean permittivity, 3.38 comes from the vibration at 272 cm⁻¹ (kinetic energy 53% Sc and 36% O) and 2.68 from that at 283 cm⁻¹ (58% Sc and 29% O). The lowest vibration that adds 0.1 or more is at 137 cm⁻¹ (49% Ru and 34% O), and adds 0.88. The polar vibrations' mean frequency, weighted by what each adds and taken over inverse squares, is 252 cm⁻¹.", "The lowest optical vibration's kinetic energy is 35% Ru, 28% O and 28% Ca, and the highest one's 100% O.", "Where the gap without exact exchange is narrow or closed, as it is here, HSE06's electronic permittivity can be far off.", "The structure's symmetry forbids piezoelectricity.", "For comparison, the crystal was relaxed again and calculated wholly in PBEsol, with a U of 3.5 eV on Ru. Its volume there is 1.4% smaller. Its gap on the k-mesh is then 1.02 eV. That gives a mean electronic permittivity of 6.72 and a static one of 26.4, with the lowest vibration at 112 cm⁻¹. That relaxation, and any run in PBEsol with phonons or Berry phases, count in this record's times, but not in its values.", "The remaining notes are on the crystal's structure and ground state.", "Without a U, the gap in r²SCAN of a compound with moments on an open d shell can be several times too narrow.", "The ground state leaves out spin–orbit coupling, which is strong on Ru, and can change or remove the moments, and with them the order and any gap."]}, "run_times": {"this_property": ["r²SCAN finite-difference Γ-point phonons with their ground state (20 atoms, 96 k-points, spin-polarised): 32 s on one H100 GPU.", "r²SCAN single point with Berry-phase polarisation, 7 runs (20 atoms, 245 k-points, spin-polarised): 4 to 5 s each on one H100 GPU, summing to 30 s.", "r²SCAN single point with Berry-phase polarisation, 17 runs (20 atoms, 245 k-points, spin-polarised): 1.7 to 11 min each on 4 vCPUs, summing to 56 min.", "r²SCAN single point with Berry-phase polarisation, 7 runs (20 atoms, 245 k-points, spin-polarised): 36 to 74 s each on 16 vCPUs, summing to 6.2 min.", "HSE06 single point (20 atoms, 36 k-points, spin-polarised): 64 s on 16 vCPUs (Intel Xeon).", "HSE06 DFPT permittivity and Born charges with their ground state (20 atoms, 36 k-points, further k-points of its own for the field's response, spin-polarised): 8.5 min on 32 vCPUs (AMD EPYC).", "PBEsol+U single point, 2 runs (20 atoms, spin-polarised): 15 s (36 k-points) and 43 s (168 k-points) on 4 vCPUs (Intel Xeon 6975P-C).", "PBEsol+U relaxation (20 atoms, 36 k-points, spin-polarised, 6 steps): 25 s on 4 vCPUs (Intel Xeon 6975P-C).", "PBEsol+U single point with band energies, 2 runs (20 atoms, 168 k-points, spin-polarised): 78 s (bands at 154 k-points) and 91 s (bands at 44 k-points) on 4 vCPUs.", "PBEsol+U DFPT Γ-point phonons, permittivity and Born charges with their ground state (20 atoms, 96 k-points, further k-points of its own for the field's response, spin-polarised): 15 s on one H100 GPU.", "Together these used 10 vCPU-hours and 77 s of an H100."]}}